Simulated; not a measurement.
{"material": "amorphous SiO₂/largely crystalline HfO₂ with an oxide layer of Y, at 3.6×10¹⁴ cations/cm²", "family": "thinner and thicker dipole layers between amorphous silica and largely crystalline hafnia", "design": {"dopant": "Y", "codopant": null, "share": 50, "cations": 4}, "added_cations_1e14_per_cm2": {"Y": 3.63}, "method": "Learned potentials made this structure. NEP89 quenched the two films, and PET-MAD relaxed them, and then, with every mass set to 25 u, melted the middle of the stack at 5000 K, held it at 3200 K for 4.5 ps, cooled it to 1400 K in 9 ps and then to 100 K, and relaxed it. r²SCAN at 500 eV (PAW, Γ point, dipole correction) then relaxed it for up to 12 steps, towards 0.12 eV/Å. Atoms tagged 0 stayed where the potentials put them, and those tagged 2 moved as one body. The undoped stacks' and crystalline oxides' values were calculated beforehand in the DFT code, with the same PAW files. A threshold shift is the vacuum step of a blank, which is the same stack with a layer of HfO₂, less this stack's. The blank's layer has as many cations as this one. What HSE06 adds to the blank is taken from a blank with eight. No cell was tested for whether bonds still join the silica to the hafnia.", "check_against_measurements": "At this dose the method failed its check. With La, Al and Y, mean shifts from the blank were 0.165 V off, where predicting no shift gives 0.166, though the three came out in the measured order. From the stack with no layer, which wasn't the check's zero, they were 0.05 V off. The measured values were interpolated or scaled from other doses, and the other elements and quantities are unchecked at this one. Measured with Y alone, in other stacks: −0.14 V for 0.1 nm of its oxide, and −0.22 V for 0.7 nm (Zheng et al., IEEE Transactions on Electron Devices, 2022).", "limits": "There is no silicon channel, gate metal or fixed charge, and the layer was put at the interface by hand. The potentials have no explicit long-range electrostatics. PET-MAD's energies favour large dipoles more than r²SCAN's do, so it probably exaggerates differences between layers. The slab's free faces can set its gap. The melt's height is fixed by an assumed volume for each oxide, which the added thickness mostly repeats.", "note": "This is one small glass. Its step scatters from glass to glass by 0.6 to 1.2 V, depending on the layer, so only the mean of many is a prediction. A state's shares are as the DFT code divides it among the atoms, and another division would give other shares.", "zero_of_the_shifts": "The blank only adds HfO₂ to HfO₂, which should shift nothing, yet its vacuum step lies 0.21 ± 0.05 V from that of the stack with no layer, for an unknown cause. So the zero of these shifts is unsure by about that much, and those from the blank were mostly more negative than the measured ones. This layer's mean shift is negative from the blank and positive from the stack with no layer, so the calculation doesn't show which way it moves a threshold.", "threshold_shift_of_all_cells_V": {"mean": -0.165, "standard_error": 0.071, "cells": 128, "mean_from_the_stack_with_no_layer": 0.048}, "r2SCAN": {"vacuum_step_hafnia_less_silica_eV": -1.28, "slab_gap_eV": 4.343, "highest_filled_state_shares": {"O": 0.94, "Si": 0.01, "Hf": 0.05, "Y": 0.01}, "lowest_empty_state_shares": {"O": 0.45, "Si": 0.0, "Hf": 0.53, "Y": 0.02}, "threshold_shift_V": -1.091, "largest_force_left_eV_per_angstrom": 0.084, "dopants": {"Y": {"effective_coordination_number": 5.65, "oxygen_bond_angstrom": 2.293, "share_of_its_oxygens_on_Si": 0.35, "share_of_its_oxygens_on_Hf": 0.9}}, "Si_O_Si_bridges": 43, "oxygens_on_one_Si": 10, "O_O_bonds": 0}, "structure_from_the_learned_potentials": {"cell_angstrom": [10.5, 10.5, 28.0], "elements": "O O Si O Si Si Si O O O O Si O O O O O O O Si O Si O Si O Si Si O O Si O Si O O O O O Si O O Si O Si Si O O Si O O O O Si Si O O O Si O Si O O O O O O O O Si O Si Si O O O O O Hf O O Hf Hf Hf O O Hf O O O O O Hf O O Hf Hf Hf Hf O O O O O Hf O Hf O O O Hf O O O O O O O Hf Hf Hf Hf Hf O Hf Hf O O O O O O Hf O O Hf O O O Hf O O Hf O O O O O Y O Y Y O Y O O", "tags": "1010111001001001011010101001001001000011101110100000010011100111011000101121211111112112222112121211112112212112222211111121211111112111122111111111111111", "positions_angstrom": [[4.121, 1.546, 9.852], [4.858, 1.587, 7.484], [4.917, 6.768, 9.374], [4.294, 5.002, 6.562], [1.056, 0.698, 12.957], [5.229, 2.347, 10.789], [1.369, 8.538, 14.073], [9.667, 4.363, 5.967], [8.791, 8.791, 8.11], [1.46, 9.391, 15.468], [9.619, 6.216, 7.63], [8.195, 3.984, 6.588], [4.08, 5.845, 10.371], [8.882, 0.385, 5.016], [7.023, 5.058, 6.231], [9.328, 2.914, 10.34], [2.601, 3.229, 5.751], [5.796, 1.41, 12.012], [6.579, 2.968, 10.056], [2.325, 1.642, 5.852], [1.434, 9.608, 12.844], [7.65, 1.052, 5.861], [2.674, 7.595, 14.222], [9.894, 7.629, 8.366], [8.442, 1.256, 12.03], [5.708, 5.776, 6.819], [1.197, 8.036, 6.091], [10.042, 5.803, 12.142], [0.794, 8.129, 7.688], [0.125, 5.529, 6.536], [5.774, 7.763, 10.29], [8.999, 10.402, 8.116], [2.305, 1.253, 7.455], [4.041, 5.442, 13.1], [0.942, 1.291, 5.109], [7.701, 0.554, 7.413], [5.988, 5.991, 8.407], [3.509, 1.893, 8.362], [7.019, 9.712, 11.284], [7.992, 7.323, 11.769], [3.649, 4.937, 11.634], [0.524, 9.231, 5.238], [6.623, 8.176, 11.584], [7.083, 0.447, 12.305], [2.224, 1.567, 13.677], [8.339, 3.732, 8.184], [0.768, 4.768, 12.51], [3.242, 3.494, 8.371], [4.696, 9.592, 6.928], [5.389, 7.23, 6.158], [7.774, 2.646, 5.808], [4.857, 0.524, 6.226], [4.173, 8.086, 6.835], [8.133, 5.182, 10.362], [3.883, 7.493, 8.329], [3.593, 0.827, 5.243], [8.028, 3.683, 9.752], [10.319, 8.008, 14.173], [9.028, 6.37, 10.992], [1.544, 5.079, 7.196], [6.196, 0.616, 5.328], [0.53, 1.063, 11.449], [4.377, 3.517, 11.454], [9.905, 7.238, 9.941], [0.556, 6.672, 5.47], [9.245, 0.41, 9.623], [2.014, 4.839, 11.505], [10.387, 0.167, 5.596], [2.803, 8.039, 5.974], [2.924, 4.26, 6.966], [9.567, 1.408, 10.865], [10.269, 0.291, 7.206], [4.984, 2.872, 19.785], [8.448, 1.019, 20.215], [6.056, 4.524, 21.161], [7.444, 5.408, 14.784], [1.781, 6.271, 22.138], [5.004, 6.288, 19.778], [2.747, 3.629, 15.271], [1.872, 6.205, 18.334], [3.311, 5.494, 14.943], [5.112, 3.261, 17.558], [5.432, 2.276, 15.906], [8.526, 7.924, 20.154], [9.466, 1.022, 21.915], [8.246, 1.141, 16.124], [7.526, 9.656, 18.593], [6.054, 1.024, 21.168], [8.252, 2.772, 22.262], [3.111, 8.023, 22.099], [6.944, 6.277, 20.542], [7.184, 10.432, 13.854], [3.182, 7.891, 18.342], [1.781, 9.768, 22.141], [4.071, 8.057, 20.254], [6.945, 2.773, 20.543], [1.492, 2.655, 18.326], [8.25, 6.266, 22.258], [7.236, 6.603, 18.413], [9.709, 2.602, 18.142], [2.773, 10.122, 17.341], [7.195, 4.216, 17.139], [9.468, 4.523, 21.903], [5.036, 7.401, 15.785], [6.58, 6.134, 16.428], [3.107, 1.02, 22.089], [0.03, 2.764, 21.199], [5.849, 8.092, 12.993], [6.944, 9.774, 20.546], [8.448, 4.528, 20.011], [2.543, 6.283, 20.299], [8.25, 9.768, 22.268], [0.029, 6.27, 21.202], [0.028, 9.768, 21.211], [6.054, 8.024, 21.17], [0.741, 4.517, 22.975], [4.026, 4.6, 20.328], [4.043, 1.069, 20.249], [6.082, 8.903, 14.754], [9.099, 4.467, 17.998], [0.84, 2.997, 14.755], [6.902, 2.198, 18.523], [9.466, 8.023, 21.911], [8.822, 8.017, 18.103], [3.109, 4.524, 22.087], [2.536, 9.725, 20.255], [3.557, 1.951, 17.942], [0.897, 0.955, 19.114], [0.409, 7.739, 18.608], [3.28, 4.539, 18.409], [3.22, 8.453, 16.254], [4.974, 9.823, 19.726], [0.741, 1.022, 22.984], [8.515, 0.973, 18.095], [7.677, 8.23, 15.929], [2.257, 6.505, 16.417], [9.307, 6.287, 16.958], [1.78, 2.769, 22.136], [0.74, 8.017, 22.983], [4.454, 9.869, 15.297], [1.32, 9.657, 18.54], [1.255, 1.952, 16.465], [0.619, 4.62, 18.404], [2.535, 2.76, 20.283], [9.847, 9.798, 17.467], [10.366, 1.006, 14.068], [9.439, 9.979, 15.255], [4.904, 4.959, 16.303], [9.543, 6.029, 14.778], [3.336, 1.261, 15.735], [1.164, 5.21, 14.067], [7.506, 3.021, 15.28], [0.141, 3.339, 12.821], [9.642, 3.856, 15.611]]}, "structure_after_r2SCAN": {"cell_angstrom": [10.5, 10.5, 28.0], "elements": "O O Si O Si Si Si O O O O Si O O O O O O O Si O Si O Si O Si Si O O Si O Si O O O O O Si O O Si O Si Si O O Si O O O O Si Si O O O Si O Si O O O O O O O O Si O Si Si O O O O O Hf O O Hf Hf Hf O O Hf O O O O O Hf O O Hf Hf Hf Hf O O O O O Hf O Hf O O O Hf O O O O O O O Hf Hf Hf Hf Hf O Hf Hf O O O O O O Hf O O Hf O O O Hf O O Hf O O O O O Y O Y Y O Y O O", "tags": "1010111001001001011010101001001001000011101110100000010011100111011000101121211111112112222112121211112112212112222211111121211111112111122111111111111111", "positions_angstrom": [[4.077, 1.555, 9.858], [4.858, 1.587, 7.484], [4.88, 6.734, 9.374], [4.294, 5.002, 6.562], [0.914, 0.838, 12.985], [5.149, 2.405, 10.786], [1.112, 8.642, 14.066], [9.667, 4.363, 5.967], [8.791, 8.791, 8.11], [1.148, 9.428, 15.507], [9.619, 6.216, 7.63], [8.195, 3.984, 6.588], [4.012, 5.806, 10.344], [8.882, 0.385, 5.016], [7.023, 5.058, 6.231], [9.204, 2.95, 10.362], [2.601, 3.229, 5.751], [5.75, 1.472, 11.986], [6.471, 3.06, 10.03], [2.325, 1.642, 5.852], [1.276, 9.752, 12.889], [7.65, 1.052, 5.861], [2.436, 7.719, 14.194], [9.894, 7.629, 8.366], [8.386, 1.218, 11.997], [5.708, 5.776, 6.819], [1.197, 8.036, 6.091], [9.919, 5.873, 12.121], [0.794, 8.129, 7.688], [0.125, 5.529, 6.536], [5.695, 7.748, 10.295], [8.999, 10.402, 8.116], [2.305, 1.253, 7.455], [3.857, 5.5, 13.097], [0.942, 1.291, 5.109], [7.701, 0.554, 7.413], [5.988, 5.991, 8.407], [3.509, 1.893, 8.362], [6.904, 9.734, 11.255], [7.886, 7.367, 11.766], [3.521, 4.952, 11.631], [0.524, 9.231, 5.238], [6.507, 8.206, 11.589], [7.001, 0.473, 12.267], [2.056, 1.725, 13.715], [8.339, 3.732, 8.184], [0.628, 4.834, 12.496], [3.242, 3.494, 8.371], [4.696, 9.592, 6.928], [5.389, 7.23, 6.158], [7.774, 2.646, 5.808], [4.857, 0.524, 6.226], [4.173, 8.086, 6.835], [8.044, 5.244, 10.322], [3.883, 7.493, 8.329], [3.593, 0.827, 5.243], [7.941, 3.736, 9.736], [10.055, 8.138, 14.086], [8.923, 6.433, 10.969], [1.544, 5.079, 7.196], [6.196, 0.616, 5.328], [0.473, 1.19, 11.447], [4.266, 3.525, 11.506], [9.853, 7.273, 9.943], [0.556, 6.672, 5.47], [9.244, 0.432, 9.611], [1.884, 4.855, 11.493], [10.387, 0.167, 5.596], [2.803, 8.039, 5.974], [2.924, 4.26, 6.966], [9.504, 1.449, 10.849], [10.269, 0.291, 7.206], [4.68, 3.096, 19.76], [8.137, 1.241, 20.164], [5.747, 4.753, 21.113], [7.219, 5.568, 14.736], [1.472, 6.499, 22.09], [4.702, 6.524, 19.739], [2.5, 3.78, 15.357], [1.609, 6.392, 18.292], [3.09, 5.622, 14.935], [4.826, 3.464, 17.537], [5.181, 2.455, 15.906], [8.224, 8.155, 20.106], [9.157, 1.25, 21.868], [7.985, 1.354, 16.068], [7.216, 9.872, 18.544], [5.745, 1.252, 21.12], [7.943, 3.0, 22.215], [2.801, 8.251, 22.052], [6.635, 6.505, 20.495], [7.052, 10.483, 13.823], [2.872, 8.104, 18.304], [1.472, 9.996, 22.094], [3.762, 8.29, 20.219], [6.635, 3.002, 20.496], [1.182, 2.834, 18.309], [7.941, 6.495, 22.21], [6.947, 6.811, 18.382], [9.418, 2.794, 18.134], [2.542, 10.308, 17.274], [6.939, 4.41, 17.107], [9.159, 4.751, 21.855], [4.802, 7.572, 15.77], [6.376, 6.326, 16.388], [2.797, 1.248, 22.041], [-0.28, 2.993, 21.152], [5.708, 8.152, 12.981], [6.635, 10.002, 20.498], [8.145, 4.741, 19.961], [2.243, 6.502, 20.26], [7.94, 9.996, 22.221], [-0.281, 6.498, 21.154], [-0.281, 9.996, 21.163], [5.744, 8.252, 21.122], [0.432, 4.746, 22.928], [3.731, 4.829, 20.298], [3.739, 1.292, 20.2], [5.822, 9.044, 14.716], [8.833, 4.659, 17.958], [0.611, 3.128, 14.787], [6.592, 2.402, 18.482], [9.157, 8.251, 21.864], [8.534, 8.224, 18.062], [2.799, 4.752, 22.04], [2.225, 9.931, 20.2], [3.272, 2.156, 17.943], [0.618, 1.123, 19.072], [0.114, 7.924, 18.527], [3.028, 4.77, 18.37], [2.978, 8.613, 16.214], [4.67, 10.052, 19.678], [0.432, 1.251, 22.937], [8.218, 1.168, 18.04], [7.396, 8.435, 15.922], [2.043, 6.653, 16.387], [8.958, 6.478, 16.879], [1.471, 2.998, 22.088], [0.431, 8.245, 22.935], [4.188, 10.02, 15.203], [1.047, 9.845, 18.437], [0.979, 2.075, 16.464], [0.341, 4.819, 18.345], [2.223, 2.996, 20.237], [9.542, 10.009, 17.43], [10.198, 1.124, 14.064], [9.15, 10.142, 15.205], [4.688, 5.137, 16.258], [9.323, 6.148, 14.71], [3.125, 1.428, 15.752], [0.99, 5.32, 14.041], [7.21, 3.232, 15.246], [-0.045, 3.433, 12.828], [9.405, 4.027, 15.599]]}, "run_times": ["melt and quench of 2 cells with the learned potential PET-MAD, 64 runs (154 atoms): 2,004 to 4,438 s each on 4 vCPUs (AMD EPYC, Intel Xeon).", "r²SCAN relaxation, 128 runs (154 atoms): 98 to 738 s each on 16 vCPUs (AMD EPYC, Intel Xeon).", "HSE06 single point, 4 runs (154 atoms): 364 to 607 s each on 16 vCPUs (AMD EPYC)."]}